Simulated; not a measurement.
{"step": "CH3CHCH* → CH3CCH* + H*", "face": "Al₃Ta(110)", "about": "Part of a network of reactions for the thermal atomic layer deposition of Al3Ta on itself. The slab was cut from the crystal at rev-vdW-DF2's lattice (a = 3.846, c = 8.550 Å), and is 8.1 Å thick, with its lowest 57% of atoms held and Al outermost. In rev-vdW-DF2 it had the lowest surface energy of 23 endings of 9 low-index faces that aren't polar, each in its smallest cell, at chemical potentials midway between those of the film's equilibria with its two neighbouring solids. In rev-vdW-DF2's tests of this slab with Cl, CO and an adatom, a finer k-mesh than the energies' moved an energy of adsorption by up to 0.01 eV (0.7%), a wider cell (where the site was the same) by 0.01 eV (0.6%), and more held layers by 0.04 eV (2.3%), where the percentages are of those energies' mean size.", "method": "Plane-wave PAW DFT in our DFT code. rev-vdW-DF2 made the structures and vibrations, from starts that learned potentials proposed, and r²SCAN+rVV10, optB88-vdW and RPBE are single points on those structures. optB88-vdW is close kin to rev-vdW-DF2, so their agreement shows little, and RPBE has no dispersion, so it binds large fragments too weakly. A star marks what is adsorbed. Each fragment is alone in its cell on a clean face, where a film that grows is crowded and rough. Energies are electronic, with no zero-point energy unless they say so. The slab is Al66Ta18, with its lowest 48 atoms held, in a cell of 1.40 nm² by 25 Å, with a dipole correction. Its k-mesh is 2×2 shifted for structures and 3×3 for energies, which are extrapolated from a Gaussian smearing of 0.2 eV. Each energy had a search for lower electronic states. rev-vdW-DF2's also tested for a magnet, and the other methods have spin only where it found one. Wavenumbers are with the slab held still, so by the reduced mass the stretch of a bond to one of its atoms is too low, by up to about half where that atom is much the lighter. Reactants and products are each at their lowest found, and apart, from runs that aren't among those timed here. Atoms count as bonded within 1.22 times the sum of their covalent radii plus 0.1 Å, and hollows of different stacking aren't told apart.", "search": "The learned potential PET-MAD began 18 scans and 40 guesses with the bonds half made, and refined the lowest, which it also tried at 24 other places. Another learned potential climbed from 32 copies of the lowest tops. DFT tried 2 of the lowest paths, and a lower one may exist. Moves between sites and conformers are taken to be faster than the step. One calculator jumped between all these structures, which is the likely cause of any warning on its trajectory's energy.", "known_errors": ["Against 15 barriers of small molecules on Ru, Rh, Ir and NiAl, derived from measurements (three are those of functionals that match molecular beams, one of them RPBE), the mean absolute error was 0.41 eV (46% of the mean size) in rev-vdW-DF2, 0.50 (55%) in r²SCAN+rVV10, 0.35 (39%) in optB88-vdW and 0.16 (18%) in RPBE. On average rev-vdW-DF2 put the 7 from the gas 0.56 eV (77%) too low, the 5 splittings on the surface 0.29 eV (31%) too low and the 3 recombinations 0.28 eV (22%) too high. In rev-vdW-DF2, 29 differences between them of over 0.2 eV (0.87 on average) were 58% off, and 86% had the right sign. So rev-vdW-DF2 missed our pass mark (0.2 eV and 25%, with differences under 50% off and 85% right in sign). RPBE met it. Trends between faces are barely tested. No measured case had a halogen, a precursor or a large ligand, or was on Mo or a silicide.", "A random 162 steps were searched again on PET-MAD alone, about three times as hard and from another seed. In rev-vdW-DF2 its top was over 0.1 eV lower (about 14% of a typical barrier) in 24, and that much higher in 11. Only 10 of the lower ones were converged saddles that lead to the products, and those were at most 0.5 eV lower.", "As a test of the program alone, VASP made r²SCAN+rVV10 single points on the same structures for 1099 steps of smaller fragments without spin. Its barriers differed from our DFT code's by a mean 0.004 eV (0.6% of their mean size), and by at most 0.03."], "outcome": "The top is a saddle that was converged on DFT's forces, with a negative curvature along its mode. DFT relaxations from its two sides gave the structures before and after it. Those could stop at 0.05 eV/Å, so either may be a shelf and no true minimum.", "top_above_the_reactants_eV": {"rev-vdW-DF2": 1.06, "r²SCAN+rVV10": 1.12, "optB88-vdW": 1.15, "RPBE": 1.46, "range": "0.40 eV, 33% of their mean size (0.09 eV without RPBE)"}, "reaction_energy_eV": {"rev-vdW-DF2": 0.61, "r²SCAN+rVV10": 0.68, "optB88-vdW": 0.62, "RPBE": 0.85, "range": "0.24 eV, 35% of their mean size (0.07 eV without RPBE)", "signs": "agree"}, "rates": {"about": "By transition-state theory, at kT/h over the highest in free energy of the top and the two sides, with no tunnelling, diffusion or count of equivalent paths. Where two fragments meet, a constant is per site, and is to be multiplied by both coverages. The adsorbate's atoms vibrate harmonically on a rigid slab, with imaginary modes and those under 50 cm⁻¹ raised to that, which understates the entropy of what is loosely bound.", "°C": [200, 300, 400], "forward": {"rev-vdW-DF2_zero_point_change_to_the_top_eV": -0.17, "rev-vdW-DF2_prefactor_over_the_top_at_300_°C_per_s": "7.6e+11", "log10_rate_constant_per_s": {"rev-vdW-DF2": [2.3, 4.0, 5.2], "r²SCAN+rVV10": [1.7, 3.5, 4.8], "optB88-vdW": [1.4, 3.2, 4.6], "RPBE": [-1.9, 0.5, 2.2], "range": [4.2, 3.5, 3.0], "range_without_RPBE": [0.9, 0.8, 0.6]}}, "backward": {"rev-vdW-DF2_zero_point_change_to_the_top_eV": -0.01, "rev-vdW-DF2_prefactor_over_the_top_at_300_°C_per_s": "4.2e+12", "log10_rate_constant_per_s": {"rev-vdW-DF2": [7.9, 8.7, 9.3], "r²SCAN+rVV10": [8.0, 8.9, 9.4], "optB88-vdW": [7.0, 8.0, 8.7], "RPBE": [6.2, 7.3, 8.2], "range": [1.8, 1.6, 1.2], "range_without_RPBE": [1.0, 0.9, 0.7]}}}, "in_rev-vdW-DF2": {"apart": {"CH3CHCH*": "C to 2 Al; C to 1 Al", "CH3CCH*": "C to 1 Al and 1 Ta; C to 2 Al", "H*": "H to 2 Al"}, "along_the_path": {"before": {"eV_against_the_top_on_the_structures_mesh": -1.02, "parting_C3–H4_Å": 1.1, "bonded": "C to 2 Al; C to 1 Al"}, "top": {"eV_against_the_top_on_the_structures_mesh": 0.0, "parting_C3–H4_Å": 1.6, "bonded": "C to 2 Al; C to 1 Al and 1 Ta; H to 1 Ta"}, "after": {"eV_against_the_top_on_the_structures_mesh": -0.22, "parting_C3–H4_Å": 2.39, "bonded": "C to 2 Al; C to 1 Al and 1 Ta; H to 2 Al and 1 Ta"}}, "at_the_top": {"bonds_to_the_slab_Å": {"C1–Al(s)": [1.97, 2.12], "C3–Al(s)": [2.17], "C3–Ta(s)": [2.37], "H4–Ta(s)": [1.86]}, "own_bonds_Å": {"C1–H2": 1.1, "C1–C3": 1.42, "C3–C5": 1.51, "C5–H6": 1.1, "C5–H7": 1.11, "C5–H8": 1.1}, "bader_charge_e": -2.0, "bader_charges_e": {"C1": -1.05, "H2": 0.01, "C3": -0.57, "H4": -0.4, "C5": -0.01, "H6": 0.01, "H7": -0.01, "H8": -0.0}, "work_function_eV": {"clean": 4.01, "with_it": 3.8}, "d_band_centre_of_the_bonded_atoms_when_clean_eV": 0.47, "largest_move_of_a_slab_atom_Å": 0.28, "wavenumbers_cm-1": "748i 128 152 195 274 314 365 470 598 616 772 907 988 1004 1129 1268 1339 1406 1412 1585 2871 2920 2950 2971", "structure_Å": "C1 0.00 0.00 1.48; H2 -0.10 -0.37 2.51; C3 -0.55 1.26 1.14; H4 0.51 2.32 0.58; C5 -1.27 2.04 2.21; H6 -1.29 1.49 3.16; H7 -0.76 3.01 2.39; H8 -2.31 2.29 1.93; Al(s) 1.36 -0.42 0.11; Al(s) -1.54 -0.34 0.06; Ta(s) -0.20 1.96 -1.10"}}, "run_times": ["a search for a fragment's poses with the learned potential PET-MAD (92 atoms): 411 s on 16 vCPUs (AMD EPYC).", "a search for a step's saddles with the learned potential PET-MAD (92 atoms): 721 s on 16 vCPUs (Intel Xeon).", "rev-vdW-DF2 search for a saddle and its ends in our DFT code, with the learned potential PET-MAD choosing the steps (92 atoms): 435 s on 16 vCPUs (AMD EPYC).", "rev-vdW-DF2 relaxation of a slab in our DFT code (84 atoms): 35 s on 16 vCPUs (AMD EPYC).", "rev-vdW-DF2 single point on a slab in our DFT code, with a search for lower electronic states, 3 runs (84 to 92 atoms): 18 to 240 s each on 16 vCPUs (AMD EPYC).", "r²SCAN+rVV10 single point on a slab in our DFT code, with a search for lower electronic states, 2 runs (84 to 92 atoms): 126 to 196 s each on 16 vCPUs (AMD EPYC, Intel Xeon).", "optB88-vdW single point on a slab in our DFT code, with a search for lower electronic states, 2 runs (84 to 92 atoms): 29 to 44 s each on 16 vCPUs (AMD EPYC).", "RPBE single point on a slab in our DFT code, with a search for lower electronic states, 2 runs (84 to 92 atoms): 28 to 41 s each on 16 vCPUs (AMD EPYC).", "searches for saddles and their ends with a learned potential, and not DFT (92 atoms): 27 s on one shared H100.", "rev-vdW-DF2 force constants of an adsorbate by finite differences in our DFT code, 2 runs (92 atoms): 1,019 to 1,271 s each on 16 vCPUs (Intel Xeon)."]}